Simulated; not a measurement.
{"series": "Ions by the loss of Br from CFBrX2, in the gas", "what_changes": "the ligand X", "about": "These values are gathered from the members' own records, and the series may have further members that aren't given here. A pair of members is compared in the methods that have both. The methods disagree on it if two put it in opposite orders, each by more than any stated margin, and it's otherwise too close to tell if one is within that margin. Signs are counted likewise. A percentage is null where the mean size is within the margin. Agreement between methods doesn't show that they're right.", "quantities": [{"quantity": "the threshold at 0 K of dissociative attachment, with the electron on what is lost, in eV", "methods_and_checks": ["A threshold is the least energy that an electron has to bring for the parts at rest, with no barrier or resonance calculated, and a negative one means that the step gives out energy. Single points in PySCF, in a triple-zeta basis with diffuse functions (quadruple zeta for CCSD(T)), on ωB97X-D3(BJ) structures, with a shared spin–orbit shift and, unless the value is vertical, zero-point energy. A member may never have been made. Each ion has the lowest form that any start reached. Other isomers weren't searched for, and may lie lower. Thresholds of attachment aren't checked against measurements."], "members": [{"member": "e⁻ + CH2FBr → CH2F + Br⁻ (X = H)", "ωB97M-V": -0.35, "PBE0-D3(BJ)": -0.35, "r²SCAN-D4": -0.48, "B2GP-PLYP-D3(BJ)": -0.4, "CCSD(T)": -0.36}, {"member": "e⁻ + CFCl2Br → CFCl2 + Br⁻ (X = Cl)", "ωB97M-V": -0.75, "PBE0-D3(BJ)": -0.84, "r²SCAN-D4": -0.94, "B2GP-PLYP-D3(BJ)": -0.8, "CCSD(T)": -0.75}, {"member": "e⁻ + CFBrI2 → CFI2 + Br⁻ (X = I)", "ωB97M-V": -0.8, "PBE0-D3(BJ)": -0.89, "r²SCAN-D4": -1.02, "B2GP-PLYP-D3(BJ)": -0.81, "CCSD(T)": -0.83}], "agreement": {"margin": 0.05, "all methods": {"on_each_member's_sign": {"agree": 3, "disagree": 0}, "on_each_pair's_order": {"agree": 2, "disagree": 0, "too_close_to_tell": 1}}, "PBE0-D3(BJ) against ωB97M-V": {"on_each_member's_sign": {"agree": 3, "disagree": 0}, "on_each_pair's_order": {"agree": 2, "disagree": 0, "too_close_to_tell": 1}, "mean_difference": -0.06, "mean_absolute_difference_as_percent_of_the_mean_size": 9.5, "mean_absolute_difference_in_changes_between_members_as_percent_of_their_mean_size": 20.0}, "r²SCAN-D4 against ωB97M-V": {"on_each_member's_sign": {"agree": 3, "disagree": 0}, "on_each_pair's_order": {"agree": 2, "disagree": 0, "too_close_to_tell": 1}, "mean_difference": -0.18, "mean_absolute_difference_as_percent_of_the_mean_size": 28.4, "mean_absolute_difference_in_changes_between_members_as_percent_of_their_mean_size": 20.0}, "B2GP-PLYP-D3(BJ) against ωB97M-V": {"on_each_member's_sign": {"agree": 3, "disagree": 0}, "on_each_pair's_order": {"agree": 2, "disagree": 0, "too_close_to_tell": 1}, "mean_difference": -0.0367, "mean_absolute_difference_as_percent_of_the_mean_size": 5.8, "mean_absolute_difference_in_changes_between_members_as_percent_of_their_mean_size": 8.9}, "CCSD(T) against ωB97M-V": {"on_each_member's_sign": {"agree": 3, "disagree": 0}, "on_each_pair's_order": {"agree": 2, "disagree": 0, "too_close_to_tell": 1}, "mean_difference": -0.0133, "mean_absolute_difference_as_percent_of_the_mean_size": 2.1, "mean_absolute_difference_in_changes_between_members_as_percent_of_their_mean_size": 6.7}}}, {"quantity": "the threshold at 0 K of dissociative ionisation, in eV", "methods_and_checks": ["A threshold is the least energy that an electron has to bring for the parts at rest, with no barrier or resonance calculated, and a negative one means that the step gives out energy. Single points in PySCF, in a triple-zeta basis with diffuse functions (quadruple zeta for CCSD(T)), on ωB97X-D3(BJ) structures, with a shared spin–orbit shift and, unless the value is vertical, zero-point energy. A member may never have been made. Each ion has the lowest form that any start reached. Other isomers weren't searched for, and may lie lower. The check that follows covers only the members that are marked as within it. On 16 measured thresholds of dissociative ionisation (of halomethanes, three hydrides and three carbonyls), ωB97M-V is off by a mean of 0.25 eV (2.1%), which passes the limit of 3% that was set beforehand, as do its trends."], "members": [{"member": "e⁻ + CH2FBr → CH2F⁺ + Br + 2 e⁻ (X = H)", "note": "It's within the check.", "ωB97M-V": 11.83, "PBE0-D3(BJ)": 12.07, "r²SCAN-D4": 12.1, "B2GP-PLYP-D3(BJ)": 11.85, "CCSD(T)": 11.89}, {"member": "e⁻ + CFCl2Br → CFCl2⁺ + Br + 2 e⁻ (X = Cl)", "note": "It's within the check.", "ωB97M-V": 10.58, "PBE0-D3(BJ)": 10.65, "r²SCAN-D4": 10.61, "B2GP-PLYP-D3(BJ)": 10.61, "CCSD(T)": 10.72}, {"member": "e⁻ + CFBrI2 → CFI2⁺ + Br + 2 e⁻ (X = I)", "note": "It's within the check.", "ωB97M-V": 10.08, "PBE0-D3(BJ)": 10.08, "r²SCAN-D4": 9.99, "B2GP-PLYP-D3(BJ)": 10.03, "CCSD(T)": 10.08}], "agreement": {"margin": 0.05, "all methods": {"on_each_member's_sign": {"agree": 3, "disagree": 0}, "on_each_pair's_order": {"agree": 3, "disagree": 0}}, "PBE0-D3(BJ) against ωB97M-V": {"on_each_member's_sign": {"agree": 3, "disagree": 0}, "on_each_pair's_order": {"agree": 3, "disagree": 0}, "mean_difference": 0.103, "mean_absolute_difference_as_percent_of_the_mean_size": 1.0, "mean_absolute_difference_in_changes_between_members_as_percent_of_their_mean_size": 13.7}, "r²SCAN-D4 against ωB97M-V": {"on_each_member's_sign": {"agree": 3, "disagree": 0}, "on_each_pair's_order": {"agree": 3, "disagree": 0}, "mean_difference": 0.07, "mean_absolute_difference_as_percent_of_the_mean_size": 1.2, "mean_absolute_difference_in_changes_between_members_as_percent_of_their_mean_size": 20.6}, "B2GP-PLYP-D3(BJ) against ωB97M-V": {"on_each_member's_sign": {"agree": 3, "disagree": 0}, "on_each_pair's_order": {"agree": 3, "disagree": 0}, "mean_difference": 0.0, "mean_absolute_difference_as_percent_of_the_mean_size": 0.3, "mean_absolute_difference_in_changes_between_members_as_percent_of_their_mean_size": 4.6}, "CCSD(T) against ωB97M-V": {"on_each_member's_sign": {"agree": 3, "disagree": 0}, "on_each_pair's_order": {"agree": 3, "disagree": 0}, "mean_difference": 0.0667, "mean_absolute_difference_as_percent_of_the_mean_size": 0.6, "mean_absolute_difference_in_changes_between_members_as_percent_of_their_mean_size": 8.0}}}, {"quantity": "the threshold at 0 K of dissociative attachment, with the electron on what remains, in eV", "methods_and_checks": ["A threshold is the least energy that an electron has to bring for the parts at rest, with no barrier or resonance calculated, and a negative one means that the step gives out energy. Single points in PySCF, in a triple-zeta basis with diffuse functions (quadruple zeta for CCSD(T)), on ωB97X-D3(BJ) structures, with a shared spin–orbit shift and, unless the value is vertical, zero-point energy. A member may never have been made. Each ion has the lowest form that any start reached. Other isomers weren't searched for, and may lie lower. Thresholds of attachment aren't checked against measurements."], "members": [{"member": "e⁻ + CH2FBr → CH2F⁻ + Br (X = H)", "ωB97M-V": 2.66, "PBE0-D3(BJ)": 2.89, "r²SCAN-D4": 2.85, "B2GP-PLYP-D3(BJ)": 2.74, "CCSD(T)": 2.71}, {"member": "e⁻ + CFCl2Br → CFCl2⁻ + Br (X = Cl)", "ωB97M-V": 0.42, "PBE0-D3(BJ)": 0.59, "r²SCAN-D4": 0.46, "B2GP-PLYP-D3(BJ)": 0.48, "CCSD(T)": 0.43}, {"member": "e⁻ + CFBrI2 → CFI2⁻ + Br (X = I)", "ωB97M-V": -0.04, "PBE0-D3(BJ)": 0.02, "r²SCAN-D4": -0.17, "B2GP-PLYP-D3(BJ)": 0.02, "CCSD(T)": -0.08}], "agreement": {"margin": 0.05, "all methods": {"on_each_member's_sign": {"agree": 2, "disagree": 0, "too_close_to_tell": 1}, "on_each_pair's_order": {"agree": 3, "disagree": 0}}, "PBE0-D3(BJ) against ωB97M-V": {"on_each_member's_sign": {"agree": 2, "disagree": 0, "too_close_to_tell": 1}, "on_each_pair's_order": {"agree": 3, "disagree": 0}, "mean_difference": 0.153, "mean_absolute_difference_as_percent_of_the_mean_size": 14.7, "mean_absolute_difference_in_changes_between_members_as_percent_of_their_mean_size": 6.3}, "r²SCAN-D4 against ωB97M-V": {"on_each_member's_sign": {"agree": 2, "disagree": 0, "too_close_to_tell": 1}, "on_each_pair's_order": {"agree": 3, "disagree": 0}, "mean_difference": 0.0333, "mean_absolute_difference_as_percent_of_the_mean_size": 11.5, "mean_absolute_difference_in_changes_between_members_as_percent_of_their_mean_size": 11.9}, "B2GP-PLYP-D3(BJ) against ωB97M-V": {"on_each_member's_sign": {"agree": 2, "disagree": 0, "too_close_to_tell": 1}, "on_each_pair's_order": {"agree": 3, "disagree": 0}, "mean_difference": 0.0667, "mean_absolute_difference_as_percent_of_the_mean_size": 6.4, "mean_absolute_difference_in_changes_between_members_as_percent_of_their_mean_size": 0.7}, "CCSD(T) against ωB97M-V": {"on_each_member's_sign": {"agree": 2, "disagree": 0, "too_close_to_tell": 1}, "on_each_pair's_order": {"agree": 3, "disagree": 0}, "mean_difference": 0.00667, "mean_absolute_difference_as_percent_of_the_mean_size": 3.2, "mean_absolute_difference_in_changes_between_members_as_percent_of_their_mean_size": 3.3}}}]}